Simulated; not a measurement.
{"formula": "Fe2SiO4", "space_group": "Pnma", "property": "phonon spectrum", "method": {"name": "harmonic phonons by finite displacements in r²SCAN+U", "program": "The DFT code for the forces and phonopy 4.13 for the interpolation, with our own scripts for the force constants and sums", "known_error": "In our tests of r²SCAN on magnetic insulators, mostly with a U, the highest optical frequency at Γ, without any longitudinal shift, was typically 1% from the measured one and at worst 35% (17 crystals), and the entropy, which lacks the spins' part, up to 22% too low (4)."}, "notes": ["The force constants are from frozen waves at 8 distinct wavevectors, on a superlattice that is at least 9 Å across.", "The LO–TO splitting is from Born charges and ε∞ found by perturbation theory with PBEsol+U, on the crystal as relaxed in PBEsol+U, with a U of 3.5 eV on Fe, so the longitudinal modes and the highest frequency are less sure than the rest.", "The optical frequencies at Γ are without the shift of the longitudinal modes.", "On a superlattice under 10 Å across the displacements may be off by 5% or more, since it has few of the long waves on which they rest.", "The sums over the modes are given whether or not the crystal survives to each temperature, and leave out anharmonicity, thermal expansion and the spins' part.", "An instability between the calculated wavevectors could be missed, as could a weak one to a uniform strain.", "The Debye temperature is that of a Debye spectrum with the same mean frequency, and can lie far from the usual one, which rests on the sound waves.", "The dispersion's lines are in the reciprocal axes of the conventional cell, and run from Γ up to the wave that doubles the primitive cell. A point with * is interpolated, which is least sure for the lowest branches, and can make a real mode imaginary. At ζ = 0 the longitudinal modes have their shift for that direction. On a superlattice under 10 Å across, a low mode with * can be off by half or more, as one was in our test of HfVGe.", "Wavevectors q are in the reciprocal axes of the conventional cell.", "The remaining notes are on the crystal's structure and ground state.", "In our tests on oxides, the gap in r²SCAN with a U missed measured ones by 0.5 eV on average, and was about as often too wide as too narrow.", "r²SCAN+U can choose the wrong magnetic order, or give one to a crystal that really has none."], "caution": "The crystal's structure or ground state is in some doubt; see the notes after the results.", "structure": {"cell": {"a": 10.501, "b": 6.102, "c": 4.833}, "sites": [["Fe", "4a", 0, 0, 0], ["Fe", "4c", 0.22, 0.25, 0.4846], ["Si", "4c", 0.4024, 0.25, 0.9306], ["O", "4c", 0.0461, 0.25, 0.709], ["O", "4c", 0.4087, 0.25, 0.2671], ["O", "8d", 0.1664, 0.5365, 0.291]], "relaxed_in": "r²SCAN+U (U = 2.5 eV on Fe)", "starting_structure": "a measured one from the Crystallography Open Database"}, "values": {"has_imaginary_modes": false, "highest_frequency_cm-1": 1009, "optical_frequencies_at_gamma_cm-1": [41, 91, 92, 107, 121, 128, 131, 144, 153, 159, 161, 165, 174, 174, 175, 178, 180, 181, 190, 194, 194, 222, 238, 243, 244, 251, 254, 267, 267, 273, 280, 289, 294, 297, 297, 298, 300, 302, 305, 313, 321, 332, 353, 354, 364, 366, 376, 397, 406, 430, 439, 455, 463, 465, 467, 493, 496, 498, 532, 539, 548, 552, 560, 563, 579, 821, 826, 826, 827, 845, 847, 865, 870, 873, 902, 909, 915, 927, 940, 942, 947], "highest_longitudinal_frequency_at_gamma_cm-1": 1009, "frequencies_at_zone_boundary_cm-1": {"q = (1/2, 0, 0)": [32, 32, 58, 58, 91, 91, 95, 95, 126, 126, 156, 156, 160, 160, 165, 165, 176, 176, 177, 177, 192, 192, 193, 193, 236, 236, 237, 237, 259, 259, 267, 267, 274, 274, 296, 296, 300, 300, 304, 304, 315, 315, 331, 331, 339, 339, 353, 353, 387, 387, 393, 393, 435, 435, 465, 465, 468, 468, 496, 496, 529, 529, 547, 547, 550, 550, 574, 574, 824, 824, 828, 828, 846, 846, 871, 871, 906, 906, 916, 916, 932, 932, 956, 956], "q = (0, 1/2, 0)": [91, 91, 93, 93, 114, 114, 131, 131, 136, 136, 148, 148, 160, 160, 178, 178, 187, 187, 193, 193, 200, 200, 210, 210, 220, 220, 225, 225, 251, 251, 269, 269, 275, 275, 288, 288, 300, 300, 304, 304, 319, 319, 329, 329, 342, 342, 343, 343, 400, 400, 405, 405, 426, 426, 442, 442, 479, 479, 499, 499, 540, 540, 541, 541, 558, 558, 561, 561, 824, 824, 828, 828, 848, 848, 850, 850, 922, 922, 924, 924, 942, 942, 957, 957], "q = (0, 0, 1/2)": [96, 96, 107, 107, 110, 110, 121, 121, 136, 136, 141, 141, 144, 144, 172, 172, 179, 179, 187, 187, 188, 188, 203, 203, 217, 217, 225, 225, 232, 232, 233, 233, 260, 260, 288, 288, 290, 290, 295, 295, 309, 309, 318, 318, 329, 329, 356, 356, 403, 403, 438, 438, 447, 447, 464, 464, 487, 487, 492, 492, 494, 494, 528, 528, 555, 555, 586, 586, 825, 825, 834, 834, 866, 866, 876, 876, 883, 883, 889, 889, 951, 951, 989, 989], "q = (1/2, 1/2, 0)": [99, 99, 99, 99, 108, 108, 108, 108, 150, 150, 150, 150, 167, 167, 167, 167, 196, 196, 196, 196, 208, 208, 208, 208, 215, 215, 215, 215, 256, 256, 256, 256, 280, 280, 280, 280, 309, 309, 309, 309, 328, 328, 328, 328, 337, 337, 337, 337, 401, 401, 401, 401, 438, 438, 438, 438, 486, 486, 486, 486, 540, 540, 540, 540, 560, 560, 560, 560, 826, 826, 826, 826, 849, 849, 849, 849, 923, 923, 923, 923, 949, 949, 949, 949], "q = (1/2, 0, 1/2)": [102, 102, 105, 105, 107, 107, 117, 117, 138, 138, 141, 141, 149, 149, 175, 175, 175, 175, 186, 186, 191, 191, 202, 202, 219, 219, 226, 226, 230, 230, 231, 231, 264, 264, 286, 286, 289, 289, 297, 297, 308, 308, 313, 313, 329, 329, 359, 359, 405, 405, 442, 442, 445, 445, 462, 462, 487, 487, 492, 492, 492, 492, 528, 528, 556, 556, 585, 585, 826, 826, 834, 834, 868, 868, 874, 874, 883, 883, 889, 889, 951, 951, 989, 989], "q = (1/2, 1/2, 1/2)": [111, 111, 111, 111, 146, 146, 146, 146, 151, 151, 151, 151, 165, 165, 165, 165, 179, 179, 179, 179, 197, 197, 197, 197, 215, 215, 215, 215, 227, 227, 227, 227, 266, 266, 266, 266, 300, 300, 300, 300, 324, 324, 324, 324, 337, 337, 337, 337, 446, 446, 446, 446, 462, 462, 462, 462, 476, 476, 476, 476, 503, 503, 503, 503, 565, 565, 565, 565, 831, 831, 831, 831, 860, 860, 860, 860, 915, 915, 915, 915, 958, 958, 958, 958], "q = (0, 1/2, 1/2)": [116, 116, 118, 118, 140, 140, 144, 144, 147, 147, 154, 154, 154, 154, 165, 165, 170, 170, 192, 192, 195, 195, 198, 198, 218, 218, 218, 218, 225, 225, 228, 228, 261, 261, 272, 272, 295, 295, 304, 304, 320, 320, 328, 328, 338, 338, 338, 338, 442, 442, 451, 451, 454, 454, 470, 470, 473, 473, 480, 480, 500, 500, 505, 505, 561, 561, 569, 569, 827, 827, 834, 834, 856, 856, 865, 865, 914, 914, 916, 916, 956, 956, 960, 960]}, "dispersion_cm-1": {"(ζ, 0, 0)": {"ζ = 0": [0, 0, 0, 41, 91, 92, 107, 121, 128, 131, 144, 153, 159, 161, 165, 174, 175, 177, 178, 180, 187, 190, 194, 194, 222, 238, 243, 244, 251, 263, 267, 267, 280, 289, 294, 297, 297, 298, 300, 302, 305, 313, 321, 322, 350, 353, 354, 364, 366, 376, 397, 406, 430, 439, 455, 463, 467, 480, 496, 498, 520, 532, 539, 548, 552, 561, 563, 579, 821, 827, 827, 829, 845, 847, 870, 873, 902, 909, 913, 915, 927, 940, 947, 957], "ζ = 1/4*": [18, 29, 39, 49, 86, 91, 92, 127, 128, 130, 140, 154, 160, 160, 167, 170, 175, 177, 177, 179, 190, 191, 194, 194, 229, 237, 241, 241, 253, 264, 265, 269, 273, 282, 295, 297, 298, 301, 301, 304, 311, 315, 321, 328, 347, 349, 353, 353, 380, 380, 394, 402, 432, 438, 459, 463, 466, 477, 496, 497, 523, 532, 541, 548, 551, 554, 569, 578, 822, 826, 828, 829, 845, 846, 870, 873, 903, 908, 914, 915, 928, 936, 952, 957], "ζ = 1/2": [32, 32, 58, 58, 91, 91, 95, 95, 126, 126, 156, 156, 160, 160, 165, 165, 176, 176, 177, 177, 192, 192, 193, 193, 236, 236, 237, 237, 259, 259, 267, 267, 274, 274, 296, 296, 300, 300, 304, 304, 315, 315, 331, 331, 339, 339, 353, 353, 387, 387, 393, 393, 435, 435, 465, 465, 468, 468, 496, 496, 529, 529, 547, 547, 550, 550, 574, 574, 824, 824, 828, 828, 846, 846, 871, 871, 906, 906, 916, 916, 932, 932, 956, 956]}, "(0, ζ, 0)": {"ζ = 0": [0, 0, 0, 41, 91, 92, 107, 121, 128, 131, 144, 153, 159, 161, 165, 174, 174, 175, 178, 180, 181, 194, 194, 195, 222, 238, 243, 246, 251, 254, 267, 267, 273, 280, 289, 294, 297, 298, 300, 302, 305, 313, 321, 332, 337, 353, 354, 364, 376, 389, 397, 406, 430, 442, 455, 465, 467, 493, 496, 498, 515, 532, 539, 548, 552, 560, 563, 579, 821, 826, 827, 827, 845, 847, 865, 873, 902, 909, 915, 927, 940, 943, 947, 955], "ζ = 1/4*": [41, 44, 92, 98, 113, 114, 122, 124, 130, 136, 141, 142, 156, 170, 171, 172, 177, 178, 179, 184, 185, 190, 193, 212, 222, 236, 239, 240, 247, 253, 260, 266, 270, 276, 288, 296, 296, 303, 303, 305, 321, 325, 327, 327, 330, 343, 343, 358, 379, 400, 406, 407, 424, 434, 446, 459, 466, 493, 495, 499, 524, 535, 545, 546, 550, 559, 561, 574, 822, 825, 826, 827, 845, 846, 856, 863, 917, 919, 919, 925, 934, 946, 948, 958], "ζ = 1/2": [91, 91, 93, 93, 114, 114, 131, 131, 136, 136, 148, 148, 160, 160, 178, 178, 187, 187, 193, 193, 200, 200, 210, 210, 220, 220, 225, 225, 251, 251, 269, 269, 275, 275, 288, 288, 300, 300, 304, 304, 319, 319, 329, 329, 342, 342, 343, 343, 400, 400, 405, 405, 426, 426, 442, 442, 479, 479, 499, 499, 540, 540, 541, 541, 558, 558, 561, 561, 824, 824, 828, 828, 848, 848, 850, 850, 922, 922, 924, 924, 942, 942, 957, 957]}, "(0, 0, ζ)": {"ζ = 0": [0, 0, 0, 41, 91, 92, 107, 121, 128, 131, 144, 153, 159, 161, 165, 174, 174, 175, 178, 181, 183, 190, 194, 194, 222, 238, 243, 244, 251, 254, 267, 267, 273, 280, 289, 294, 297, 297, 300, 302, 305, 313, 321, 332, 338, 354, 364, 366, 376, 383, 397, 406, 430, 439, 456, 463, 465, 467, 493, 496, 498, 532, 548, 552, 560, 563, 579, 588, 821, 826, 827, 831, 845, 847, 865, 870, 873, 902, 909, 927, 933, 940, 943, 1009], "ζ = 1/4*": [53, 63, 68, 102, 104, 105, 121, 126, 127, 134, 149, 152, 155, 159, 167, 169, 172, 177, 179, 181, 184, 186, 190, 206, 218, 231, 232, 234, 235, 250, 254, 255, 257, 263, 276, 287, 295, 296, 300, 301, 306, 320, 321, 322, 328, 344, 349, 367, 386, 398, 419, 430, 447, 455, 457, 462, 465, 468, 483, 487, 502, 516, 541, 542, 561, 561, 579, 588, 823, 826, 831, 833, 856, 857, 868, 873, 877, 896, 902, 903, 942, 946, 964, 1003], "ζ = 1/2": [96, 96, 107, 107, 110, 110, 121, 121, 136, 136, 141, 141, 144, 144, 172, 172, 179, 179, 187, 187, 188, 188, 203, 203, 217, 217, 225, 225, 232, 232, 233, 233, 260, 260, 288, 288, 290, 290, 295, 295, 309, 309, 318, 318, 329, 329, 356, 356, 403, 403, 438, 438, 447, 447, 464, 464, 487, 487, 492, 492, 494, 494, 528, 528, 555, 555, 586, 586, 825, 825, 834, 834, 866, 866, 876, 876, 883, 883, 889, 889, 951, 951, 989, 989]}}, "density_of_states": {"bin_width_cm-1": 100, "percent_of_modes": [3, 24, 18, 13, 14, 9, 0, 0, 11, 8, 0]}, "mean_frequency_cm-1": 409, "mean_frequency_by_element_cm-1": {"Fe": 198, "Si": 576, "O": 473}, "debye_temperature_of_the_mean_frequency_K": 785, "widest_gap_cm-1": 232, "branch_groups": [{"branches": 68, "range_cm-1": [0, 589], "kinetic_energy_percent": {"O": 55, "Fe": 35, "Si": 10}}, {"branches": 4, "range_cm-1": [821, 835], "kinetic_energy_percent": {"O": 92}}, {"branches": 12, "range_cm-1": [845, 1009], "kinetic_energy_percent": {"O": 59, "Si": 40}}], "zero_point_energy_meV_per_atom": 76.1, "vibrational_free_energy_meV_per_atom": {"50 K": 76, "100 K": 75, "200 K": 67, "298 K": 52, "600 K": -28, "1000 K": -188}, "vibrational_entropy_J_per_K_mol_atoms": {"50 K": 0.8, "100 K": 4.0, "200 K": 11.4, "298 K": 17.9, "600 K": 32.2, "1000 K": 44.1}, "isochoric_heat_capacity_J_per_K_mol_atoms": {"50 K": 2.3, "100 K": 7.3, "200 K": 14.2, "298 K": 18.0, "600 K": 22.5, "1000 K": 24.0}, "isochoric_specific_heat_at_298_K_J_per_g_K": 0.617, "mean_on_site_force_constant_N_per_m": {"Fe": 156, "Si": 708, "O": 270}, "rms_displacement_along_one_axis_at_298_K_Å": {"Fe": 0.078, "Si": 0.067, "O": 0.085}, "rms_displacement_along_one_axis_at_0_K_Å": {"Fe": 0.043, "Si": 0.041, "O": 0.056}, "rms_displacement_by_axis_at_298_K_Å": {"Fe": {"a": 0.082, "b": 0.076, "c": 0.076}, "Si": {"a": 0.07, "b": 0.072, "c": 0.059}, "O": {"a": 0.089, "b": 0.089, "c": 0.076}}}, "measured": ["The measured heat capacity is 18.83 J/(K·mol of atoms), at 298 K (assessed by Robie and Hemingway, U.S. Geological Survey Bulletin 2131, 1995).", "The measured standard entropy is 21.57 J/(K·mol of atoms), at 298 K (assessed by Robie and Hemingway, U.S. Geological Survey Bulletin 2131, 1995).", "A measured heat capacity is at constant pressure, and so tends to lie above one at constant volume. It also includes any share of the spins and of the conduction electrons.", "A measured entropy includes any share of the spins and of the conduction electrons, and what expansion adds, which a value at a fixed volume leaves out.", "Measured: Debye temperature 507 K (single crystal, from elastic constants, mean sound speed from measured single-crystal elastic constants).", "Measured: Debye temperature 511 K (from elastic constants, acoustic Debye temperature).", "Measured: heat capacity 31.75 cal/(mol K) (298 K).", "Measured: heat capacity 31.75 cal/(mol K), or 18.98 J/(K·mol of atoms) (298 K).", "Measured: heat capacity 133.1 J/(mol K) (fayalite, presumably 298 K).", "Measured: highest zone-centre phonon 947 cm⁻¹ (293 K, polarized Raman spectroscopy).", "Measured: standard entropy 35.4 cal/(mol K) (fayalite, 298 K).", "Measured: standard entropy 35.45 cal/(mol K), or 21.19 J/(K·mol of atoms) (fayalite, 298.15 K).", "Measured: standard entropy 148 J/(mol K) (fayalite, 298 K)."], "ground_state": {"method": "r²SCAN+U", "program": "dft", "energy_above_hull_meV_per_atom": 0, "magnetic_order": "antiferromagnetic"}, "notes_on_the_results": {"notes": ["The zone's boundary is listed only where a wave doubles the cell. The softest mode there has 51% of its kinetic energy on Fe, 35% on O and 14% on Si, and moves the atoms mostly along b. O moves furthest.", "The forces are those of its calculated antiferromagnetic order at 0 K.", "The remaining notes are on the crystal's structure and ground state.", "The lowest calculated mixture of competing phases rests on the fitted energy of Fe, with which that metal's compounds are usually off by 0.1 eV for each of its atoms, and seldom by over 0.3. Alloys and other metal-rich compounds of Fe are left out in r²SCAN+U, and one of them might lower the mixture."]}, "run_times": {"this_property": ["r²SCAN+U single point, 115 runs (spin-polarised): from 41 s (28 atoms, 96 k-points) to 7.2 min (56 atoms, 48 k-points) on 16 vCPUs, summing to 6.8 h.", "PBEsol+U single point (28 atoms, 36 k-points, spin-polarised): 3 s on one H100 GPU.", "PBEsol+U single point, 2 runs (28 atoms, spin-polarised): 17 s (36 k-points) and 44 s (120 k-points) on 4 vCPUs.", "PBEsol+U search for the lowest filling of the orbitals (28 atoms, 8 k-points, spin-polarised, light settings): 68 s on 4 vCPUs (Intel Xeon Platinum 8375C).", "PBEsol+U relaxation (28 atoms, 36 k-points, spin-polarised, 6 steps): 31 s on 4 vCPUs (AMD EPYC).", "PBEsol+U single point with band energies (28 atoms, 120 k-points, bands at 93 k-points, spin-polarised): 28 s on 16 vCPUs (AMD EPYC).", "PBEsol+U single point with band energies (28 atoms, 120 k-points, bands at 10 k-points, spin-polarised): 40 s on 4 vCPUs (AMD EPYC 9R45).", "PBEsol+U DFPT permittivity and Born charges with their ground state (28 atoms, 48 k-points, 192-point k-mesh for the field's response in a reduced basis, spin-polarised): 4.1 min on 16 vCPUs (AMD EPYC).", "phonopy, phonon spectrum and thermal properties from given force constants (28 atoms): 6 s on 4 vCPUs (AMD EPYC).", "phonopy, phonon density of states from given force constants (28 atoms): 3 s on 4 vCPUs (AMD EPYC).", "phonopy, phonon dispersion from given force constants (28 atoms): 2 s on 4 vCPUs (AMD EPYC).", "Together these used 111 vCPU-hours and 3 s of an H100."]}}